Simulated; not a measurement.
{"formula": "BaVOF4", "space_group": "Fdd2", "property": "surface energy and band edges", "of": {"face": "(1 0 0)", "termination": "OF (out of OF3), with 2 F (out of OF3) at 0.60 Å and Ba2V2F2 at 1.28 Å beneath it as cut"}, "method": {"name": "r²SCAN+U (U = 1 eV on V) on a slab, with HSE06 for the band edges that are marked so", "program": "dft", "known_error": "Magnets with a gap are untested, and on ten faces of other crystals ionisation energies were on average 0.8 eV too low in r²SCAN and 0.4 eV off in HSE06, and up to 1.7 and 1.1 too low. No slab in those tests had a U."}, "notes": ["The slab was started in the crystal's magnetic order, and no other was tried at the face.", "The band edges are the crystal's own, and leave out the face's states in the gap.", "The moments are sizes, for each element's outermost atoms, however deep those lie. Each is within a sphere whose radius is about 0.4 of its atom's shortest bond, so a change in that bond at the face changes the value by that alone.", "The cut isn't flat, but goes round some atoms.", "The cut breaks 7.9 Ba–F (2.71 to 2.87 Å), 3.9 Ba–O (2.80 Å) and 2.0 V–F (2.22 Å) bonds per nm², for the two new faces together.", "In the slab's middle, the orbitals that have a U started from the crystal's own filling. Near its faces they went on from a thinner slab's, which had started from that too. The free atoms were slightly shaken. The outer ions' other fillings weren't searched, and one may lie lower.", "The slab is bare and stoichiometric. A learned potential (PET-OMat) chose its cut and starting positions, from which r²SCAN+U relaxed it, with its middle held. A reconstruction may have been missed.", "The remaining notes are on the crystal's structure and ground state.", "A real form can lie above another if it is made at high pressure or temperature. DFT can also misrank two forms, as r²SCAN puts rutile above anatase, and hcp Co above bcc.", "In our tests on five chlorides and bromides, the gap in r²SCAN with a U was up to 1.5 eV too narrow. We have tested no fluoride, whose gap may be several eV too narrow.", "r²SCAN+U can choose the wrong magnetic order, or give one to a crystal that really has none.", "A U can give moments to a compound with one d electron that really has none, as it does the metal SrVO₃, and VO₂, whose ions really pair."], "caution": "Some of these results are doubtful; see the notes after them.", "structure": {"cell": {"a": 7.869, "b": 27.661, "c": 7.36}, "sites": [["Ba", "16b", 0.0088, 0.1955, 0], ["V", "16b", -0.002, 0.1729, 0.5045], ["O", "16b", 0.0897, 0.4536, 0.8195], ["F", "16b", 0.0172, 0.1186, 0.6775], ["F", "16b", 0.0888, 0.2811, 0.8347], ["F", "16b", 0.083, 0.1376, 0.3018], ["F", "16b", 0.0861, 0.0493, 0.9205]], "relaxed_in": "r²SCAN+U (U = 1 eV on V)", "starting_structure": "a measured one from the Crystallography Open Database", "slab": {"atoms": 140, "thickness_A": 19.7, "surface_cell": {"a": 7.36, "b": 14.31, "gamma": 104.9}}}, "values": {"surface_energy_J_per_m2": 0.32, "ionisation_energy_eV": 6.26, "electron_affinity_eV": 3.93, "ionisation_energy_hse06_eV": 7.46, "electron_affinity_hse06_eV": 3.3, "gap_at_face_eV": 1.78, "filled_surface_states_above_valence_top_eV": 0.55, "tensile_surface_stress_averaged_over_directions_N_per_m": 0.7, "outer_atoms_move_out_from_slab_middle_A": {"O": -0.1, "F": -0.19}, "moment_within_spheres_of_topmost_atoms_μB": {"V": 0.72}, "their_moment_within_spheres_in_the_crystal_μB": {"V": 0.73}}, "ground_state": {"method": "r²SCAN+U", "program": "dft", "energy_above_hull_meV_per_atom": 15, "magnetic_order": "ferromagnetic", "kind_of_order_is_decided_in_this_method": false}, "notes_on_the_results": {"notes": ["In HSE06 the crystal and the slab may have their open shells in different states, so its band edges are less sure.", "The remaining notes are on the crystal's structure and ground state.", "The crystal lies 15 meV per atom above another structure of this formula, one built by analogy with a form of BaTiOF₄, in space group Pca2_1.", "The magnetic order is undecided, since the lowest states are too close to rank with confidence."]}, "run_times": {"this_property": ["The learned potential PET-OMat, first guess at the structure, which DFT may not use (28 atoms): 16 s on 4 vCPUs (AMD EPYC).", "The learned potential PET-OMat, screening and relaxations of candidate slabs, 4 runs: from 4.6 min (at most 96 atoms, 1 face) to 6.2 min (at most 200 atoms, 4 faces) on 16 vCPUs, summing to 22 min.", "r²SCAN+U relaxation in a fixed cell, 9 runs (spin-polarised): from 41 s (28 atoms, 9 k-points, cell with vacuum, 9 steps) to 9.7 min (140 atoms, 6 k-points, cell with vacuum, 8 steps) on 16 vCPUs (AMD EPYC), summing to 31 min.", "r²SCAN+U single point (28 atoms, 32 k-points, spin-polarised): 66 s on 4 vCPUs (AMD EPYC).", "r²SCAN+U single point, 11 runs (spin-polarised): from 18 s (28 atoms, 9 k-points, cell with vacuum) to 3.4 min (140 atoms, 6 k-points, cell with vacuum) on 16 vCPUs (AMD EPYC), summing to 14 min.", "r²SCAN+U single point with band energies, 3 runs (spin-polarised, cell with vacuum): from 2.7 min (56 atoms, 16 k-points, bands at 38 k-points) to 12 min (140 atoms, 6 k-points, bands at 17 k-points) on 16 vCPUs (AMD EPYC), summing to 26 min.", "r²SCAN+U single point with band energies (28 atoms, 25 k-points, bands at 1 k-point, spin-polarised): 50 s on 4 vCPUs (AMD EPYC).", "HSE06 single point with band energies (28 atoms, 25 k-points, bands at 1 k-point, spin-polarised): 67 s on 16 vCPUs (AMD EPYC).", "HSE06 single point (28 atoms, 9 k-points, spin-polarised, cell with vacuum): 15 min on 16 vCPUs (AMD EPYC).", "HSE06 single point, 2 runs (84 atoms, 2 k-points, spin-polarised, cell with vacuum): 28 to 29 min each on 32 vCPUs (AMD EPYC).", "Together these used 59 vCPU-hours.", "These runs were for 3 cuts of its faces together."]}}